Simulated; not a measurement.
{"title": "HCl turning OH into H₂O, with H₂O as the proton's relay, on hydroxylated wurtzite ZnO(10-10), with 3.0 terminal OH, 3.0 bridging OH and 3.0 H₂O per nm²", "sort": "an anion's removal by an acid", "process": "chemical etching, by neutral molecules or atoms in a vacuum, with no ions, light or solvent", "equation": "*Zn + *OH + HCl(g) + H₂O(g) → *Zn–Cl + H₂O(g) + H₂O(g)", "notation": "A star marks an atom that is bound to the rest of the solid, a dot a dangling bond, and (g) one molecule or atom in the gas.", "surface": "hydroxylated wurtzite ZnO(10-10), with 3.0 terminal OH, 3.0 bridging OH and 3.0 H₂O per nm².", "molecules": ["HCl, hydrogen chloride", "H₂O, water"], "series": [{"series": "A molecule parts over two of the surface's atoms (the proton's relay: H₂O; the surface: hydroxylated wurtzite ZnO(10-10), with 3.0 terminal OH, 3.0 bridging OH and 3.0 H₂O per nm²; the atoms to which its halves are drawn: Zn and OH)", "what_changes": "the etchant", "here": "HCl"}, {"series": "A molecule parts over two of the surface's atoms (the etchant: HCl; the surface: hydroxylated wurtzite ZnO(10-10), with 3.0 terminal OH, 3.0 bridging OH and 3.0 H₂O per nm²; the atoms to which its halves are drawn: Zn and OH)", "what_changes": "the proton's relay", "here": "H₂O"}, {"series": "A molecule parts over two of the surface's atoms (the etchant: HCl; the proton's relay: H₂O; the atoms to which its halves are drawn: a cation and OH)", "what_changes": "the surface and its site", "here": "hydroxylated wurtzite ZnO(10-10), with 3.0 terminal OH, 3.0 bridging OH and 3.0 H₂O per nm²; Zn and OH"}], "method": {"slab": "The slab was cut from the bulk crystal, with 4 bilayers, of which the lowest 2 are held. Water was partly split on it, at places that were sought with the learned potential PET-MAD and ranked in r²SCAN+rVV10. Its back has the same ending, which is held too. For this record DFT relaxed all but the 88 held atoms of the slab's 176 (Zn₆₄H₃₂O₈₀), in a periodic cell of 12.90 by 10.39 Å at 90° (1.34 nm²) that is 30 Å high. The cell's sides and the held atoms' places were set beforehand, with our DFT code, another plane-wave PAW code.", "dft": "Plane-wave PAW DFT in VASP 6.6.1, with a cutoff of 500 eV, the Γ point alone, Gaussian smearing of 0.01 eV and a dipole correction. Each gas is one molecule in a box, at the same cutoff. The PAW datasets are VASP's Cl_h, H_GW, O_GW_new and Zn_GW, whose projectors are applied in real space on slabs. Structures were converged on r²SCAN+rVV10's own forces, to 0.03 eV/Å unless a doubt says otherwise, by our optimiser, in which a learned potential only chooses the next point. Each energy is then a single point from a fresh start, with its total moment held at a whole number. Where a closed shell on a slab had orbitals that polarise easily, or a narrow gap, a start with opposed moments was tried too, and a triplet if that won, if the gap was narrow or, in r²SCAN+rVV10, if one atom had filled and empty levels close together. A molecule with a small gap was tried at other total moments. Other methods began from r²SCAN+rVV10's moments, and on a slab kept an open shell's total. The lowest state is given, and that search can miss a lower one. The values in HSE06-D3(BJ), rev-vdW-DF2 and RPBE are such single points on r²SCAN+rVV10's structures, and not those methods' own minima or saddles. RPBE has no dispersion term, so can put a state that dispersion binds, as it does a large adsorbed molecule, far too high. Short launches in RPBE start each run, seed its spins, and print the charges of r²SCAN+rVV10's orbitals, which they then hold still. Their energies and forces, of which VASP can warn, aren't used. HSE06's exact exchange is on VASP's coarser grid (PRECFOCK = Fast), which by an estimate puts about 1% of such cases off by 0.02 to 0.05 eV, or over 10% of a small value.", "search": "Paths were searched with the potential PET-MAD (PET-MAD-S 1.6, learned from r²SCAN without spin), with D3(BJ) added. From 5 choices of reacting atoms it relaxed 179 poses with the bonds half made, tried to climb from 27 of them to saddles, and drove the bonds from 16 other starts, and found 32 paths, repeats included. The choices were of these sorts: over two bonded atoms; over two atoms that aren't bonded. 5 of the lowest paths were then tried in DFT. The record gives one that runs downhill from the gas if there is one, and otherwise the lowest, preferring those without side reactions. Each saddle has a negative curvature in DFT, and was followed down on both sides. A lower path, or another reaction altogether, may exist. Any barrier between the gas and the path's start wasn't searched for in DFT. Beside those counts, a second search from 40 new starts, with another learned potential, offered DFT two further paths. The lowest product was also sought by a second search, from new starts.", "zero_point_terms": "They are harmonic, from the vibrations of 12 atoms at and around the reacting bonds, with all the others held. DFT's are from central differences of 0.03 Å, which soften the turning of an X–H, so that a free H₂'s or HF's reads up to about 200i cm⁻¹. "}, "known_errors": ["This sort of step hasn't been checked against measurements. Where 17 saddles from the same search were set against experiments, mostly for small molecules on silicon and metals, r²SCAN+rVV10's energy from the gas was off by 0.38 eV on average (70% of their mean size), and too low in 16. These checks, and any counts of repeated searches, are from calculations in our DFT code, another code. The quickest 26 of 28 steps that were searched afresh in both codes had the same sort of outcome, though in one a search found only a part of the path. Their r²SCAN+rVV10 barriers and other energies differed by a mean 0.018 eV (under 2%), and by at most 0.05 eV but for two reaction energies (0.13 and 0.28 eV), whose searches probably found different products. The other 2 weren't compared.", "In a random 44 steps with a whole barrier, a harder search from another seed moved that by a mean 0.04 eV (3%), and lowered no highest saddle by over 0.05 eV, but in two it found only a barrier 0.3 or 0.5 eV (5 or 48%) higher. Of eight with a partial or stray path, it lowered one by 1.05 eV (75% of those barriers' mean). Of 11 with no barrier, it gave a saddle in one. ", "Energies are electronic ones, extrapolated to no smearing, with no zero-point, thermal or entropy terms and no spin–orbit coupling. They hold for this slab and coverage, and the slab's size wasn't varied for this case."], "reacting_bonds": {"mechanism_searched": "The molecule's Cl goes to Zn. Its H goes to OH, which leaves as H₂O. The proton goes by way of H₂O, which takes it and gives up one of its own.", "site_and_mechanism": "over two bonded atoms", "bonds_to_form": ["Zn149–Cl177", "O179–H178", "O164–H180"], "bonds_to_break": ["Cl177–H178", "O179–H180"], "bonds_free_to_break_or_stay": ["O164–Zn149"]}, "outcome": "Two saddles were found on the path. The step's largest rise is from the path's end to the products apart.", "values": [{"quantity": "barrier", "definition": "The energy of saddle 1 less that of the adsorbed complex. It's the path's largest rise from a minimum to a later saddle. The path itself starts 0.13 eV above the latter, and no barrier between those two was calculated. Each method takes its own largest such value, among the sound states that it calculated, so in RPBE it's from intermediate 1 to saddle 2.", "eV": {"r²SCAN+rVV10": 0.18, "HSE06-D3(BJ)": 0.22, "rev-vdW-DF2": 0.2, "RPBE": 0.25}, "agreement": "The slab's 3 methods with dispersion span 0.04 eV, or 22% of r²SCAN+rVV10's value.", "zero_point_term_to_add_eV": {"r²SCAN+rVV10": -0.12}}, {"quantity": "saddle's energy from the gas", "definition": "The energy of saddle 1 less that of the reactants apart. It's negative where the saddle lies below the gas's level.", "eV": {"r²SCAN+rVV10": -0.98, "HSE06-D3(BJ)": -0.89, "rev-vdW-DF2": -0.86, "RPBE": -0.22}, "agreement": "The slab's 3 methods with dispersion agree on the sign, and span 0.12 eV, or 12% of r²SCAN+rVV10's value. RPBE, without dispersion, has the same sign as r²SCAN+rVV10.", "zero_point_term_to_add_eV": {"r²SCAN+rVV10": 0.06}}, {"quantity": "reverse barrier", "definition": "The energy of saddle 1 less that of the path's end. It's the largest such rise on the way back from the path's end.", "eV": {"r²SCAN+rVV10": 0.87, "HSE06-D3(BJ)": 0.97, "rev-vdW-DF2": 0.79, "RPBE": 0.82}, "agreement": "The slab's 3 methods with dispersion span 0.18 eV, or 21% of r²SCAN+rVV10's value.", "zero_point_term_to_add_eV": {"r²SCAN+rVV10": -0.19}}, {"quantity": "largest rise", "definition": "Each method's own largest rise from one state to a later one, between the reactants and the products, among the states that it calculated. In r²SCAN+rVV10 it's from the path's end to the products apart.", "eV": {"r²SCAN+rVV10": 0.99, "HSE06-D3(BJ)": 0.9, "rev-vdW-DF2": 0.87, "RPBE": 0.28}, "agreement": "The slab's 3 methods with dispersion span 0.12 eV, or 12% of r²SCAN+rVV10's value.", "zero_point_term_to_add_eV": {"r²SCAN+rVV10": -0.19}}, {"quantity": "adsorption energy", "definition": "The energy of the adsorbed complex less that of the reactants apart. It's negative where the gas binds, before it reacts. Only places near the reacting sites were searched.", "eV": {"r²SCAN+rVV10": -1.16, "HSE06-D3(BJ)": -1.11, "rev-vdW-DF2": -1.06, "RPBE": -0.4}, "agreement": "The slab's 3 methods with dispersion agree on the sign, and span 0.10 eV, or 9% of r²SCAN+rVV10's value. RPBE, without dispersion, has the same sign as r²SCAN+rVV10.", "zero_point_term_to_add_eV": {"r²SCAN+rVV10": 0.18}}, {"quantity": "reaction energy", "definition": "The energy of the products apart less that of the reactants apart. It's negative where the step releases energy. The surface after was relaxed from this path's end, and may not be in its lowest form.", "eV": {"r²SCAN+rVV10": -0.86, "HSE06-D3(BJ)": -0.97, "rev-vdW-DF2": -0.78, "RPBE": -0.77}, "agreement": "The slab's 3 methods with dispersion agree on the sign, and span 0.19 eV, or 22% of r²SCAN+rVV10's value. RPBE, without dispersion, has the same sign as r²SCAN+rVV10.", "zero_point_term_to_add_eV": {"r²SCAN+rVV10": 0.05}}, {"quantity": "reaction energy before anything leaves", "definition": "The energy of the path's end less that of the reactants apart.", "eV": {"r²SCAN+rVV10": -1.85, "HSE06-D3(BJ)": -1.86, "rev-vdW-DF2": -1.65, "RPBE": -1.04}, "agreement": "The slab's 3 methods with dispersion agree on the sign, and span 0.21 eV, or 11% of r²SCAN+rVV10's value. RPBE, without dispersion, has the same sign as r²SCAN+rVV10.", "zero_point_term_to_add_eV": {"r²SCAN+rVV10": 0.25}}, {"quantity": "desorption energy of what leaves", "definition": "The energy of the products apart less that of the path's end. It includes the surface's relaxation afterwards, and no barrier to it was searched for.", "eV": {"r²SCAN+rVV10": 0.99, "HSE06-D3(BJ)": 0.9, "rev-vdW-DF2": 0.87, "RPBE": 0.28}, "agreement": "The slab's 3 methods with dispersion agree on the sign, and span 0.12 eV, or 12% of r²SCAN+rVV10's value. RPBE, without dispersion, has the same sign as r²SCAN+rVV10.", "zero_point_term_to_add_eV": {"r²SCAN+rVV10": -0.19}}], "rate_constants": {"about": "log₁₀ of rates in s⁻¹ over one saddle at one site, by harmonic transition-state theory. Each takes its method's energies, and r²SCAN+rVV10's quantum vibrations of the atoms that the zero-point terms cover, with those under 50 cm⁻¹ raised to that. The spread is that of the methods with dispersion. It isn't the whole error, since tunnelling, other paths, anharmonic motion and the other atoms' entropy are left out. None is given where a barrier is too low for the theory, or from a molecule that the method binds by under 3kT. They haven't been checked against measurements, and aren't rates of growth or etching.", "tables": [{"of": "From the adsorbed complex over saddle 1. The molecule can desorb instead, so this doesn't rank gases by how readily they react. The products lie above this saddle, so the whole step can be far slower. In RPBE another of the path's rises is larger, so there the step can be slower than this.", "rates": [{"celsius": 25, "log10_per_second": {"r²SCAN+rVV10": 11.8, "HSE06-D3(BJ)": 11.2, "rev-vdW-DF2": 11.5, "RPBE": 11.8}, "spread_in_decades": 0.6}, {"celsius": 250, "log10_per_second": {"r²SCAN+rVV10": null, "HSE06-D3(BJ)": 12.1, "rev-vdW-DF2": null, "RPBE": null}}]}, {"of": "Backwards from the path's end over saddle 1. The molecule can desorb instead, so this doesn't rank gases by how readily they react.", "rates": [{"celsius": 25, "log10_per_second": {"r²SCAN+rVV10": 0.5, "HSE06-D3(BJ)": -1.2, "rev-vdW-DF2": 1.9, "RPBE": 1.3}, "spread_in_decades": 3.1}, {"celsius": 250, "log10_per_second": {"r²SCAN+rVV10": 5.3, "HSE06-D3(BJ)": 4.3, "rev-vdW-DF2": 6.0, "RPBE": null}, "spread_in_decades": 1.7}, {"celsius": 600, "log10_per_second": {"r²SCAN+rVV10": 7.8, "HSE06-D3(BJ)": 7.2, "rev-vdW-DF2": 8.3, "RPBE": null}, "spread_in_decades": 1.1}]}]}, "notes": ["A separate search over sites and conformers found no product of this equation alone that lies more than 0.05 eV below this path's."], "states": {"about": "All of these are r²SCAN+rVV10's, unless a key names another method. An atom's number is its place in the cell, and a bonded neighbour is any atom within about 1.3 times the sum of the covalent radii, which at a saddle can be a mere contact. Energies count from the surface before the step, with any arriving gas far away. An imaginary wavenumber is from DFT's curvature along a direction that the optimiser's model gave, so its size is roughly a lower limit. Stiff vibrations are the harmonic ones above 1300 cm⁻¹, of the atoms around the reacting bonds alone. A slab's gap and edges are those of the whole thin slab at its k-points, surface states and underside included, so they aren't the material's own. Where a molecule has no bound empty level, its LUMO is a state of its box. The dipole is the whole cell's, and is positive where its positive end is on top. Bader's charges are from VASP's smooth valence density, in basins that critic2 found, and in tests lay up to 0.23 e from those of our DFT code (about 6% of Si's, and 10% of H's). ", "in_order": [{"state": "the surface before the step", "is": "a minimum", "lengths_Å": {"O164–Zn149": 1.93}, "stiff_vibrations_per_cm": [3127, 3815], "bonded_neighbours_Å": {"Zn149": "O164 1.93, O129 1.97, O121 1.98, O138 2.01", "O164": "H173 0.96, Zn149 1.93"}, "bader_charges_e": {"Zn149": 1.29, "O164": -1.29}, "gap_eV": {"r²SCAN+rVV10": 1.77, "HSE06-D3(BJ)": 3.11}, "band_edges_from_the_vacuum_eV": {"r²SCAN+rVV10": {"highest_filled": -5.85, "lowest_empty": -4.08}, "HSE06-D3(BJ)": {"highest_filled": -6.8, "lowest_empty": -3.69}}, "dipole_e_Å": -0.05}, {"state": "the first arriving gas", "is": "a molecule of HCl", "lengths_Å": {"Cl177–H178": 1.28}, "stiff_vibrations_per_cm": [2979], "bonded_neighbours_Å": {"Cl177": "H178 1.28", "H178": "Cl177 1.28"}, "bader_charges_e": {"Cl177": -0.3, "H178": 0.3}, "homo_lumo_gap_eV": {"r²SCAN+rVV10": 7.79, "HSE06-D3(BJ)": 8.3}}, {"state": "the second arriving gas", "is": "a molecule of H₂O", "lengths_Å": {"O179–H180": 0.96}, "stiff_vibrations_per_cm": [1629, 3778, 3882], "bonded_neighbours_Å": {"O179": "H180 0.96, H181 0.96", "H180": "O179 0.96"}, "bader_charges_e": {"O179": -1.25, "H180": 0.62}, "homo_lumo_gap_eV": {"r²SCAN+rVV10": 7.19, "HSE06-D3(BJ)": 7.95}}, {"state": "the adsorbed complex", "is": "a minimum off the path, the lowest that was found with the gas whole, which may lie at another site", "energy_eV": -1.16, "lengths_Å": {"O179–H178": 1.58, "Cl177–H178": 1.35, "O179–H180": 1.02, "H180–O165": 1.53, "O179–H153": 1.75}, "stiff_vibrations_per_cm": [1660, 2044, 2706, 3281, 3578, 3668], "bonded_neighbours_Å": {"H153": "O138 0.99", "O165": "H174 0.96, Zn150 1.95", "Cl177": "H178 1.35", "H178": "Cl177 1.35", "O179": "H181 0.98, H180 1.02", "H180": "O179 1.02"}, "bader_charges_e": {"H153": 0.69, "O165": -1.29, "Cl177": -0.5, "H178": 0.46, "O179": -1.34, "H180": 0.68, "sum over the atoms from the gas": -0.03}, "gap_eV": {"r²SCAN+rVV10": 1.78, "HSE06-D3(BJ)": 3.11}, "dipole_e_Å": -0.45}, {"state": "the path's start", "is": "a minimum", "energy_eV": -1.04, "lengths_Å": {"Zn149–Cl177": 3.93, "O179–H178": 1.57, "O164–H180": 1.44, "Cl177–H178": 1.35, "O179–H180": 1.05, "O164–Zn149": 1.96}}, {"state": "saddle 1", "is": "a saddle", "energy_eV": -0.98, "lengths_Å": {"Zn149–Cl177": 4.02, "O179–H178": 1.35, "O164–H180": 1.24, "Cl177–H178": 1.44, "O179–H180": 1.17, "O164–Zn149": 1.99}, "angles_deg": {"H178–Cl177–Zn149": 67, "O164–Zn149–Cl177": 62, "Cl177–H178–O179": 170, "H180–O179–H178": 93, "O179–H180–O164": 171, "Zn149–O164–H180": 117}, "imaginary_wavenumber_per_cm": 505, "stiff_vibrations_per_cm": [1428, 1566, 1652, 3244, 3692, 3805], "bonded_neighbours_Å": {"Zn149": "O121 1.96, O129 1.97, O164 1.99, O138 1.99", "O164": "H173 0.97, H180 1.24, Zn149 1.99", "Cl177": "H178 1.44", "H178": "Cl177 1.44", "O179": "H181 0.96, H180 1.17", "H180": "O179 1.17, O164 1.24"}, "bader_charges_e": {"Zn149": 1.3, "O164": -1.3, "Cl177": -0.61, "H178": 0.5, "O179": -1.25, "H180": 0.66}, "gap_eV": {"r²SCAN+rVV10": 1.78, "HSE06-D3(BJ)": 3.11}, "dipole_e_Å": -0.27}, {"state": "intermediate 1", "is": "a minimum", "energy_eV": -1.49, "lengths_Å": {"Zn149–Cl177": 3.62, "O179–H178": 1.01, "O164–H180": 1.0, "Cl177–H178": 1.96, "O179–H180": 1.67, "O164–Zn149": 2.07}, "stiff_vibrations_per_cm": [1616, 1632, 2896, 2982, 3191, 3543, 3817], "bonded_neighbours_Å": {"Zn149": "O121 1.93, O129 1.93, O138 1.99, O164 2.07", "O164": "H173 0.98, H180 1.00, Zn149 2.07", "Cl177": "none", "H178": "O179 1.01", "O179": "H181 0.96, H178 1.01", "H180": "O164 1.00"}, "bader_charges_e": {"Zn149": 1.29, "O164": -1.35, "Cl177": -0.75, "H178": 0.67, "O179": -1.34, "H180": 0.69}, "gap_eV": {"r²SCAN+rVV10": 1.78, "HSE06-D3(BJ)": 3.11}, "dipole_e_Å": -0.19}, {"state": "saddle 2", "is": "a saddle", "energy_eV": -1.34, "lengths_Å": {"Zn149–Cl177": 2.69, "O179–H178": 0.99, "O164–H180": 0.98, "Cl177–H178": 2.03, "O179–H180": 1.77, "O164–Zn149": 2.24}, "angles_deg": {"H178–Cl177–Zn149": 91, "O164–Zn149–Cl177": 74, "Cl177–H178–O179": 152, "H180–O179–H178": 84, "O179–H180–O164": 161, "Zn149–O164–H180": 109}, "stiff_vibrations_per_cm": [1601, 1631, 3176, 3393, 3401, 3530, 3829], "bonded_neighbours_Å": {"Zn149": "O129 1.97, O121 1.98, O138 2.05, O164 2.24, Cl177 2.69", "O164": "H173 0.98, H180 0.98, Zn149 2.24", "Cl177": "Zn149 2.69", "H178": "O179 0.99", "O179": "H181 0.96, H178 0.99", "H180": "O164 0.98"}, "bader_charges_e": {"Zn149": 1.3, "O164": -1.32, "Cl177": -0.73, "H178": 0.66, "O179": -1.32, "H180": 0.68}, "gap_eV": {"r²SCAN+rVV10": 1.78, "HSE06-D3(BJ)": 3.11}, "dipole_e_Å": 0.08}, {"state": "the path's end", "is": "a minimum", "energy_eV": -1.85, "lengths_Å": {"Zn149–Cl177": 2.25, "O179–H178": 0.99, "O164–H180": 0.97, "Cl177–H178": 2.04, "O179–H180": 1.99, "O164–Zn149": 4.12}, "stiff_vibrations_per_cm": [1601, 1665, 3236, 3292, 3610, 3694, 3825], "bonded_neighbours_Å": {"Zn149": "O121 1.95, O129 1.96, O138 2.02, Cl177 2.25", "O164": "H173 0.97, H180 0.97", "Cl177": "Zn149 2.25", "H178": "O179 0.99", "O179": "H181 0.96, H178 0.99", "H180": "O164 0.97"}, "bader_charges_e": {"Zn149": 1.24, "O164": -1.3, "Cl177": -0.67, "H178": 0.66, "O179": -1.3, "H180": 0.65}, "gap_eV": {"r²SCAN+rVV10": 1.78, "HSE06-D3(BJ)": 3.11}, "dipole_e_Å": 0.13}, {"state": "the surface after the step", "is": "a minimum", "lengths_Å": {"Zn149–Cl177": 2.24}, "stiff_vibrations_per_cm": [3148], "bonded_neighbours_Å": {"Zn149": "O129 1.97, O121 1.97, O138 2.00, Cl177 2.24", "Cl177": "Zn149 2.24"}, "bader_charges_e": {"Zn149": 1.24, "Cl177": -0.66}, "gap_eV": {"r²SCAN+rVV10": 1.78, "HSE06-D3(BJ)": 3.11}, "band_edges_from_the_vacuum_eV": {"r²SCAN+rVV10": {"highest_filled": -6.21, "lowest_empty": -4.42}, "HSE06-D3(BJ)": {"highest_filled": -7.16, "lowest_empty": -4.04}}, "dipole_e_Å": -0.31}, {"state": "the first leaving gas", "is": "a molecule of H₂O", "lengths_Å": {"O164–H180": 0.96}, "stiff_vibrations_per_cm": [1633, 3778, 3882], "bonded_neighbours_Å": {"O164": "H180 0.96, H173 0.96", "H180": "O164 0.96"}, "bader_charges_e": {"O164": -1.24, "H180": 0.62}, "homo_lumo_gap_eV": {"r²SCAN+rVV10": 7.2, "HSE06-D3(BJ)": 7.96}}, {"state": "the second leaving gas", "is": "a molecule of H₂O", "lengths_Å": {"O179–H178": 0.96}, "stiff_vibrations_per_cm": [1637, 3781, 3885], "bonded_neighbours_Å": {"H178": "O179 0.96", "O179": "H181 0.96, H178 0.96"}, "bader_charges_e": {"H178": 0.62, "O179": -1.24}, "homo_lumo_gap_eV": {"r²SCAN+rVV10": 7.2, "HSE06-D3(BJ)": 7.96}}]}, "structures": {"about": "Positions in Å of the reacting groups and the atoms that hold them, with the vacuum along +z. The minima and saddles are r²SCAN+rVV10's. The slab is periodic in its plane, so two bonded atoms may be printed a cell apart.", "the path's start": "O121 3.21 7.15 16.84; O129 -0.01 7.15 16.76; O138 1.63 9.69 17.73; Zn149 1.59 7.69 17.82; O164 1.29 6.53 19.37; H173 0.39 6.63 19.69; Cl177 3.17 9.35 21.01; H178 3.11 8.03 21.25; O179 3.04 6.47 21.12; H180 2.24 6.44 20.45; H181 2.85 5.92 21.89", "saddle 1": "O121 3.22 7.14 16.83; O129 -0.01 7.14 16.76; O138 1.63 9.69 17.72; Zn149 1.59 7.70 17.76; O164 1.32 6.56 19.37; H173 0.43 6.70 19.74; Cl177 1.90 9.42 21.38; H178 2.55 8.14 21.30; O179 3.02 6.90 21.04; H180 2.16 6.67 20.28; H181 2.92 6.36 21.83", "saddle 2": "O121 3.16 7.15 16.91; O129 0.02 7.14 16.82; O138 1.64 9.76 17.50; Zn149 1.55 7.75 17.90; O164 1.09 6.18 19.43; H173 0.18 6.39 19.71; Cl177 1.33 9.04 20.25; H178 2.62 7.74 21.13; O179 3.03 6.84 21.22; H180 1.68 6.31 20.21; H181 3.07 6.65 22.16", "the path's end": "O121 3.20 7.15 16.85; O129 0.02 7.14 16.81; O138 1.65 9.81 17.61; Zn149 1.60 7.79 17.77; O164 1.18 4.57 20.30; H173 0.61 5.35 20.38; Cl177 1.23 7.77 20.00; H178 2.68 6.83 21.08; O179 3.35 6.16 21.36; H180 1.98 4.84 20.78; H181 3.58 6.37 22.27"}, "run_times": ["search for the step's paths with the learned potential PET-MAD and D3(BJ) (181 atoms): 7,955 s on 16 vCPUs (AMD EPYC).", "starts for a second search with the learned potential PET-MAD and D3(BJ) (181 atoms): 740 s on 8 vCPUs (AMD EPYC).", "searches for saddles and their ends with a learned potential, and not DFT (181 atoms): 97 s on one shared H100.", "single points on a second search's paths with the learned potential PET-MAD and D3(BJ) (181 atoms): 137 s on 4 vCPUs (Intel Xeon).", "r²SCAN+rVV10 relaxation in VASP, with the learned potential PET-MAD choosing the steps, 13 runs (175 to 181 atoms): 979 to 4,791 s each on 32 vCPUs (AMD EPYC, Intel Xeon).", "r²SCAN+rVV10 single point in VASP, after a rough start in RPBE, 18 runs (175 to 181 atoms): 920 to 2,490 s each on 32 vCPUs (AMD EPYC, Intel Xeon).", "r²SCAN+rVV10 relaxation of a molecule in VASP, with the learned potential PET-MAD choosing the steps, 4 runs (2 to 3 atoms): 57 to 109 s each on 8 vCPUs (AMD EPYC, Intel Xeon).", "r²SCAN+rVV10 single point of a molecule in VASP, after a rough start in RPBE, 4 runs (2 to 3 atoms): 91 to 105 s each on 8 vCPUs (AMD EPYC, Intel Xeon).", "r²SCAN+rVV10 search for saddles and their ends in VASP, with the learned potential PET-MAD choosing the steps (181 atoms): 53,672 s on 32 vCPUs (AMD EPYC).", "search for the lowest product with the learned potential PET-MAD and D3(BJ), 2 runs (178 to 181 atoms): 411 to 861 s each on 16 vCPUs (AMD EPYC, Intel Xeon).", "first guesses at the step's saddles with the learned potential PET-MAD and D3(BJ) (178 atoms): 837 s on 16 vCPUs (AMD EPYC).", "relaxations with a learned potential, and not DFT (175 atoms): 29 s on one shared H100.", "checks of the proposed structures with the learned potential PET-MAD and D3(BJ) (178 atoms): 38 s on 8 vCPUs (Intel Xeon).", "relaxations with the learned potential PET-MAD and D3(BJ) (175 atoms): 70 s on 8 vCPUs (Intel Xeon).", "rev-vdW-DF2 single point of a molecule in VASP, after a rough start in RPBE, 4 runs (2 to 3 atoms): 36 to 48 s each on 8 vCPUs (AMD EPYC, Intel Xeon).", "RPBE single point of a molecule in VASP, after a rough start in RPBE, 4 runs (2 to 3 atoms): 14 to 26 s each on 8 vCPUs (AMD EPYC, Intel Xeon).", "HSE06-D3(BJ) single point of a molecule in VASP, after a rough start in RPBE, 4 runs (2 to 3 atoms): 20 to 37 s each on 8 vCPUs (AMD EPYC, Intel Xeon).", "rev-vdW-DF2 single point in VASP, after a rough start in RPBE, 7 runs (175 to 181 atoms): 698 to 1,269 s each on 16 vCPUs (AMD EPYC, Intel Xeon).", "RPBE single point in VASP, after a rough start in RPBE, 7 runs (175 to 181 atoms): 681 to 1,014 s each on 16 vCPUs (AMD EPYC, Intel Xeon).", "HSE06-D3(BJ) single point in VASP, after a rough start in RPBE, 7 runs (175 to 181 atoms): 1,756 to 2,914 s each on 32 vCPUs (AMD EPYC, Intel Xeon).", "r²SCAN+rVV10 force constants by finite differences in VASP, 7 runs (175 to 181 atoms): 16,300 to 32,730 s each on 32 vCPUs (AMD EPYC, Intel Xeon).", "r²SCAN+rVV10 force constants by finite differences in VASP, 4 runs (2 to 3 atoms): 359 to 425 s each on 8 vCPUs (AMD EPYC, Intel Xeon)."]}